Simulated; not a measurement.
{"formula": "Sb4As2Se3", "space_group": "C2/m", "property": "Bader charges", "method": {"name": "r²SCAN+rVV10, with Bader's analysis of the density", "program": "our DFT code", "known_error": "In our tests on over 100 crystals, our DFT code's and VASP's mean charges of an element differed by 0.01 e in the median, and by about 0.3 e at most, in perchlorates, where our DFT code's match a calculation with all the electrons."}, "notes": ["Sites are numbered by element in the order of the structure's list, and are given only where an element's atoms differ by 0.05 e or more.", "A Bader charge is not an oxidation state: in a salt it's usually smaller, and in an alloy it also counts how the atoms share the space.", "Our own script averages the atoms' charges, and gives any maximum of the density on a bond between two like atoms of a non-metal or metalloid to those atoms.", "Electrons between the atoms, as in an electride, count as an atom's unless the density has a maximum there.", "The values leave out spin–orbit coupling."], "caution": "The crystal's structure or ground state is in some doubt; see the notes after the results.", "values": {"mean_charges_e": {"Sb": 0.73, "As": -0.44, "Se": -0.68}, "charges_of_unlike_sites_e": {"Sb1": 0.55, "Sb2": 0.91, "Se1": -0.72, "Se2": -0.66}, "mean_basin_volumes_Å3": {"Sb": 24.5, "As": 30.9, "Se": 29.7}}, "structure": {"cell": {"a": 14.017, "b": 3.977, "c": 10.52, "beta": 121.88}, "sites": [["Sb", "4i", 0.184, 0, 0.32], ["Sb", "4i", 0.3969, 0, 0.1053], ["As", "4i", 0.4042, 0, 0.5988], ["Se", "2a", 0, 0, 0], ["Se", "4i", 0.1896, 0, 0.8053]], "relaxed_in": "r²SCAN+rVV10", "starting_structure": "a calculated one from the Alexandria database"}, "ground_state": {"method": "r²SCAN+rVV10", "program": "our DFT code", "energy_above_hull_meV_per_atom": 76, "magnetic_order": "none"}, "notes_on_the_results": {"notes": ["The remaining notes are on the crystal's structure and ground state.", "The crystal's relaxation moved far from the starting structure.", "The ground state's bands, in r²SCAN+rVV10, touch or overlap only slightly, and that functional can close a real gap."]}, "run_times": {"this_property": ["Our DFT code, r²SCAN+rVV10 single point with Bader charges (9 atoms, 400 k-points): 14 s on 16 vCPUs (AMD EPYC)."]}}